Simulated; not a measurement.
{"formula": "TbNi2P2", "space_group": "I4/mmm", "property": "relaxed structure and formation energy", "method": {"name": "r²SCAN", "program": "our DFT code", "known_error": "On compounds of trivalent lanthanides with 4f in the core in our tests, it missed measured volumes by 1.5% and five formation enthalpies by 0.1 eV per atom on average. Its competing phases and elements may have used one too. Put on one zero, their energies agreed within 0.13 meV per atom in nine of ten, but about one magnetic run in fifty ended in another state."}, "notes": ["A learned potential took the relaxation's first steps, and DFT finished it. No distortion of lower symmetry was looked for, except any that an order of spins or orbitals brings, so the crystal may be unstable against one.", "The hull is built from a list of measured and predicted phases of these elements, in the same method. Most of those were relaxed by a learned potential and then loosely by DFT, which in a few left the potential's cell as it was.", "The states at the Fermi level are averaged over about 0.1 eV.", "Our list of phases has no other structure of this formula, so none was compared.", "Tb is calculated as trivalent, with its 4f electrons held in the core, so their moment and levels are left out. Its PAW file is pslibrary's, regenerated with an added f projector that was set by agreement with VASP."], "structure": {"cell": {"a": 3.868, "c": 9.324}, "sites": [["Tb", "2a", 0, 0, 0], ["Ni", "4d", 0, 0.5, 0.25], ["P", "4e", 0, 0, 0.3752]], "relaxed_in": "r²SCAN", "before_relaxation": {"source": "a measured one from the Crystallography Open Database", "space_group": "I4/mmm", "cell": {"a": 3.869, "c": 9.361}, "sites": [["Tb", "2a", 0, 0, 0], ["Ni", "4d", 0, 0.5, 0.25], ["P", "4e", 0, 0, 0.376]]}}, "values": {"formation_energy_eV_per_atom": -1.103, "energy_above_hull_meV_per_atom": 0, "band_gap_eV": 0.0, "states_at_fermi_level_per_eV_per_atom": 0.31, "unenhanced_sommerfeld_coefficient_mJ_per_K2_per_mol_of_atoms": 0.73, "density_g_per_cm3": 8.05, "volume_Å3_per_atom": 13.95, "magnetic_order_without_4f_moments": "none", "dimensions_of_bonding": 3, "is_polar": false, "nearest_neighbours_Å": {"Ni–P": 2.26, "Tb–P": 2.97}, "neighbours": {"Tb": "8 P at 2.97 Å and 8 Ni at 3.03 Å [2 more P at 3.50 Å]", "Ni": "4 P at 2.26 Å, 4 Ni at 2.74 Å and 4 Tb at 3.03 Å [NiP₄ tetrahedron, angles 105 to 118°]", "P": "4 Ni at 2.26 Å, 1 P at 2.33 Å and 4 Tb at 2.97 Å"}, "shortest_distances_of_other_pairs_Å": {"Tb–Tb": 3.87}, "lowest_mixture_of_other_formulas": [{"formula": "Tb2Ni3P4", "space_group": "P-4m2", "share_of_atoms": 0.568, "formation_energy_eV_per_atom": -1.143, "structure_is_by_analogy": true}, {"formula": "Tb6Ni20P13", "space_group": "P-6", "share_of_atoms": 0.41, "formation_energy_eV_per_atom": -0.976, "structure_is_by_analogy": true}, {"formula": "TbP", "space_group": "Fm-3m", "share_of_atoms": 0.021, "formation_energy_eV_per_atom": -1.865, "structure_is_from": "the Materials Project"}], "energy_above_that_mixture_meV_per_atom": -13}, "measured": ["Measured at an unlisted temperature: a = 3.869 Å and c = 9.361 Å (Reehuis et al., Journal of the Less-Common Metals 169, 139, 1991; COD 1539029). The relaxed volume is 0.5% smaller. In the measured cell, the relaxed fractional coordinates put every atom within 0.01 Å of its measured place.", "The measured magnetic order of its Tb atoms is antiferromagnetic, with k = (1/2, 0, 1/2), by neutron diffraction, on a powder, at low temperature (Reehuis et al., Journal of Alloys and Compounds, 1999). The calculation holds the 4f electrons of Tb in the core, and so leaves out their moments.", "The measured Néel temperature of its Tb atoms is 10.2 K, by neutron diffraction, on a powder (Reehuis et al., Journal of Alloys and Compounds, 1999). The calculation holds the 4f electrons of Tb in the core, and so leaves out their moments.", "The measured direction of the moments of its Tb atoms is along c, by neutron diffraction, on a powder (Reehuis et al., Journal of Alloys and Compounds, 1999). The calculation holds the 4f electrons of Tb in the core, and so leaves out their moments.", "A real order can be non-collinear, or repeat over a longer distance than any of the few arrangements that are calculated.", "Measured: volume 14.01 Å³/atom (diffraction)."], "notes_on_the_results": {"notes": ["The formation energy is relative to hcp Tb (with weak ferromagnetic 5d moments in r²SCAN; another order or stacking of that metal may lie slightly lower), ferromagnetic fcc Ni and black P (measured enthalpies start from red P or else from white P, which lies higher).", "The relaxed crystal is itself among the listed phases, one from the Materials Project, and the Materials Project or the COD lists a sample in its space group.", "Formation energies here have false steps from one lanthanide to the next. The energy above the hull mostly cancels these steps. These calculations overstate the lanthanides' contraction. In our r²SCAN tests against measured cells, insulators' volumes were typically 2% too large with Pr or Nd and 1 to 2% too small with Dy to Tm, against 0.5% too large with Y, La or Lu.", "No lower state came from starting with parallel spins."]}, "run_times": {"relaxation_and_ground_state": ["The learned potential PET-OMat, first guess at the structure, which DFT may not use (5 atoms): 7 s on 4 vCPUs (Intel Xeon).", "Our DFT code, r²SCAN single point, 5 runs (5 atoms): from 6 s (512 k-points, light settings) to 9 s (1,600 k-points) on 4 vCPUs (AMD EPYC), summing to 36 s.", "Our DFT code, r²SCAN relaxation (5 atoms, 512 k-points, 5 steps): 11 s on 4 vCPUs (AMD EPYC).", "Our DFT code, r²SCAN relaxation (5 atoms, 1,600 k-points, 4 steps): 6 s on 16 vCPUs (AMD EPYC).", "Our DFT code, r²SCAN single point with band energies (5 atoms, 600 k-points, bands at 284 k-points): 9 s on 4 vCPUs (AMD EPYC).", "Together these used 5.8 vCPU-minutes."]}}